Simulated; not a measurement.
{"formula": "Cu2MnGeTe2S2", "space_group": "C2", "property": "refractive index and optical absorption", "method": {"name": "r²SCAN by independent particles, moved to HSE06's gap, without excitons, local fields, phonons or spin–orbit coupling", "program": "dft", "known_error": "We have no test on magnets, and in our tests on 54 other crystals with direct gaps over 1.2 eV, it missed the refractive index measured below the gap by 3% on average."}, "notes": ["Spin–orbit coupling, which is left out, narrows the band gap by an estimated 0.05 eV, and may move the onsets by as much.", "The onsets share the error of HSE06's gap. In our tests on 44 magnetic insulators of 3d metals, HSE06 missed the measured gap, mostly an edge of absorption, by 0.7 eV on average, and was usually too wide.", "The remaining notes are on the crystal's structure and ground state.", "r²SCAN can choose the wrong magnetic order, or give one to a crystal that really has none."], "caution": "Some of these results are doubtful; see the notes after them.", "values": {"refractive_index_at_long_wavelengths": 3.09, "electronic_permittivity": 9.55, "refractive_index_at_589_nm": 3.46, "refractive_index_at_589_nm_by_polarisation": {"at 40° from b": 3.31, "at 38° from c": 3.35, "at 37° from a": 3.72}, "birefringence_at_long_wavelengths": 0.189, "birefringence_at_589_nm": 0.411, "abbe_number": null, "onset_of_direct_absorption_at_1_per_μm_eV": 1.32, "onset_above_band_gap_eV": 0.03, "onset_of_direct_absorption_at_10_per_μm_eV": 1.72, "direct_absorption_at_589_nm_per_μm": 18, "efficiency_of_an_ideal_solar_cell_0.5_μm_thick_by_direct_absorption_percent": 32.1}, "structure": {"cell": {"a": 12.451, "b": 5.735, "c": 5.756, "beta": 116.05}, "sites": [["Cu", "4c", 0.2496, 0, 0.3016], ["Mn", "2a", 0, 0.5437, 0], ["Ge", "2b", 0, 0.9681, 0.5], ["Te", "4c", 0.1365, 0.237, 0.8784], ["S", "4c", 0.1272, 0.7549, 0.3899]], "relaxed_in": "r²SCAN", "starting_structure": "a calculated one from the Open Quantum Materials Database"}, "ground_state": {"method": "r²SCAN", "program": "dft", "energy_above_hull_meV_per_atom": 69, "magnetic_order": "antiferromagnetic"}, "notes_on_the_results": {"notes": ["Every transition is moved up by 0.68 eV, which makes the least direct gap 1.29 eV, as in HSE06. That is also its band gap.", "The transition across r²SCAN's least direct gap is weak: its Kane energy 2|p|²/m is 0.86 eV, as a mean over polarisations. The first transition at that point whose mean Kane energy is 1 eV or more lies 0.06 eV higher.", "Some polarisation reaches 1 per μm at 1.29 eV, and at 1.38 eV all of them do, a spread of 0.09 eV. The first polarisation lies at 44° from a and the last at 8° from c, 84° apart.", "Up to 8 eV, the mean ε₂, smoothed by 0.1 eV, has peaks of 9.2 at 3.3 eV and 8.3 at 5.5 eV.", "Light of 589 nm lies above the direct gap, so the index there is the real part of a complex one, which we haven't tested and which can change fast with the wavelength. The mean index doesn't rise from 656 nm to 486, where it is 3.47 and 3.37, so it has no Abbe number.", "Sunlight (AM1.5G) offers 36.1 mA/cm² above the band gap of 1.29 eV, of which a film 500 nm thick on a mirror, with no reflection at its front, absorbs 35.2. With only the radiative loss of a perfect absorber with that gap, a film's efficiency would be 32.1%. That is as uncertain as the absorption near the edge.", "The shift exceeds the gap that it corrects, so the strength of the absorption near the edge is uncertain. Where that absorption is strong, the index is uncertain too, even at long wavelengths. In a magnet one shift for all transitions is crude, and those within an ion's own shell, which colour many such crystals, are missing. If p, d or f levels of Te form a band edge, spin–orbit coupling mixes them, which can brighten a weak or forbidden transition, though not one that parity forbids, and can shrink the spread between polarisations.", "The remaining notes are on the crystal's structure and ground state.", "Without a U, the gap in r²SCAN of a compound with moments on an open d shell can be several times too narrow."]}, "run_times": {"this_property": ["HSE06 single point with band energies (16 atoms, 24 k-points, bands at 5 k-points, spin-polarised): 2.0 min on 16 vCPUs (AMD EPYC).", "r²SCAN single point with independent-particle optics, 2 runs (16 atoms, 128 k-points, spin-polarised): 1.8 min (1 k-point for the optics, 34 empty bands) and 48 min (79 empty bands, k·p interpolation between the k-points) on 16 vCPUs (AMD EPYC).", "Together these used 14 vCPU-hours."]}}